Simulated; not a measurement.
{"formula": "CePO4", "space_group": "P2_1/c", "property": "electric field gradients and quadrupole couplings", "method": {"name": "r²SCAN+U (U = 1 eV on Ce)", "program": "dft", "known_error": "In our tests on 74 crystals, none a known magnet or with a U, 83 quadrupole couplings lay typically 10% from the measured ones, but small ones can be far off, and in four salts with nearly degenerate d orbitals Fe's Mössbauer splittings were mostly 1.6 to 3 times too large."}, "notes": ["The gradients are for atoms at rest. Vzz is the tensor's principal value of largest size. A coupling is the size of eQVzz/h, for the isotope's tabulated quadrupole moment Q (Stone, IAEA, INDC(NDS)-0833, 2021). A site's number counts its element's sites in the structure's order.", "Spin–orbit coupling is left out, which can move the gradients at and beside Ce. In our tests it moved some heavy elements' by next to nothing, and Bi's in Bi₂Se₃ by over half.", "The gradients are those of the magnetic state, whose order, uneven filling of the orbitals or slight distortion can give a site a gradient or an asymmetry that the structure's symmetry forbids. Where it makes a site's atoms differ, the largest is given. An NQR line leaves out the hyperfine field of that order, which would split it.", "The remaining notes are on the crystal's structure and ground state.", "In our tests on UO₂, CeO₂ and CeF₃, the gap in r²SCAN+U was about 1 to 3 eV too narrow (against the measured gaps in Chen and Kaltsoyannis, J. Phys. Chem. C 126, 11426, 2022; Lukens et al., Chemical Science, 2023; and Itoh et al., Journal of Luminescence, 2009).", "r²SCAN+U can choose the wrong magnetic order, or give one to a crystal that really has none."], "caution": "The crystal's structure or ground state is in some doubt; see the notes after the results.", "structure": {"cell": {"a": 6.479, "b": 7.048, "c": 8.224, "beta": 126.28}, "sites": [["Ce", "4e", 0.1841, 0.1593, 0.2846], ["P", "4e", 0.3069, 0.6632, 0.1946], ["O", "4e", 0.1158, 0.6689, 0.6173], ["O", "4e", 0.1926, 0.5067, 0.2495], ["O", "4e", 0.3318, 0.6059, 0.0261], ["O", "4e", 0.4186, 0.2141, 0.1284]], "relaxed_in": "r²SCAN+U (U = 1 eV on Ce)", "starting_structure": "a calculated one from the Materials Project"}, "values": {"sites": {"Ce": {"Vzz_1e21_V_per_m2": null}, "P": {"Vzz_1e21_V_per_m2": -0.97, "asymmetry": 0.49}, "O1": {"Vzz_1e21_V_per_m2": 7.59, "asymmetry": 0.15, "Vzz_axis": "towards a neighbouring P", "isotope": "17O", "quadrupole_coupling_size_MHz": 4.7, "highest_NQR_line_MHz": 1.4}, "O2": {"Vzz_1e21_V_per_m2": 8.17, "asymmetry": 0.25, "Vzz_axis": "towards a neighbouring P", "isotope": "17O", "quadrupole_coupling_size_MHz": 5.06, "highest_NQR_line_MHz": 1.5}, "O3": {"Vzz_1e21_V_per_m2": 7.66, "asymmetry": 0.17, "Vzz_axis": "towards a neighbouring P", "isotope": "17O", "quadrupole_coupling_size_MHz": 4.74, "highest_NQR_line_MHz": 1.41}, "O4": {"Vzz_1e21_V_per_m2": 8.04, "asymmetry": 0.25, "Vzz_axis": "towards a neighbouring P", "isotope": "17O", "quadrupole_coupling_size_MHz": 4.98, "highest_NQR_line_MHz": 1.47}}}, "ground_state": {"method": "r²SCAN+U", "program": "dft", "energy_above_hull_meV_per_atom": 0, "magnetic_order": "ferromagnetic", "kind_of_order_is_decided_in_this_method": false}, "notes_on_the_results": {"notes": ["In 10²¹ V/m², Vzz comes out as +8.8 (asymmetry 0.63) at Ce. That isn't given as a value, since the f shell may be partly filled, and this calculation can't be relied on for which of its orbitals are filled.", "By Löwdin's projections, O2's p orbital along the axis of Vzz holds 1.55 electrons, and the two across it 1.76 each on average; O3's p orbital along the axis of Vzz holds 1.56 electrons, and the two across it 1.75 each on average; O4's p orbital along the axis of Vzz holds 1.55 electrons, and the two across it 1.75 each on average. These counts move charge from anions to cations, so they compare only between sites with like neighbours, and to about 0.03 electron. In our tests such counts followed large changes of a gradient, but not always those of about 10%.", "The remaining notes are on the crystal's structure and ground state.", "The crystal's relaxation moved far from the starting structure.", "One compound that might be among its lowest competing phases, Ce₁₆O₂₇ (from the Materials Project, space group P1, with 86 atoms in its primitive cell), went uncalculated, so the energy above the hull may be too low.", "The magnetic order is undecided, since the lowest states are too close to rank with confidence.", "The gap depends on the order: in r²SCAN+U and on the same k-points, another state, with opposed spins and no net moment, has a gap that is 0.07 eV wider.", "The electrons with a U may settle in several states, and this is the lowest that a search found in this cell."]}, "run_times": {"this_property": ["r²SCAN+U single point with electric field gradients (24 atoms, 126 k-points, spin-polarised): 67 s on 16 vCPUs (AMD EPYC).", "r²SCAN+U single point (24 atoms, 126 k-points, spin-polarised): 66 s on 16 vCPUs (AMD EPYC).", "Together these used 35 vCPU-minutes."]}}